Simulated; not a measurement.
{"formula": "Mg5ZnO6", "space_group": "C2/m", "property": "electric field gradients and quadrupole couplings", "method": {"name": "r²SCAN", "program": "dft", "known_error": "In our tests on 74 crystals, 83 quadrupole couplings of various elements lay typically 10% from the measured ones, and within 25% four times in five, though small ones can be far off."}, "notes": ["The gradients are for atoms at rest. Vzz is the tensor's principal value of largest size. A coupling is the size of eQVzz/h, for the isotope's tabulated quadrupole moment Q (Stone, IAEA, INDC(NDS)-0833, 2021). A site's number counts its element's sites in the structure's order.", "The remaining notes are on the crystal's structure and ground state.", "The gap in r²SCAN is typically 20 to 30% too narrow, by our tests."], "caution": "Some of these results are doubtful; see the notes after them.", "structure": {"cell": {"a": 5.164, "b": 8.94, "c": 5.163, "beta": 109.51}, "sites": [["Mg", "2a", 0, 0, 0], ["Mg", "4g", 0, 0.3346, 0], ["Mg", "4h", 0, 0.1669, 0.5], ["Zn", "2d", 0, 0.5, 0.5], ["O", "4i", 0.2467, 0, 0.7535], ["O", "8j", 0.2472, 0.1687, 0.2479]], "relaxed_in": "r²SCAN", "starting_structure": "a calculated one from the Alexandria database"}, "values": {"sites": {"Mg1": {"Vzz_1e21_V_per_m2": -0.25, "asymmetry": 0.84, "isotope": "25Mg", "quadrupole_coupling_size_MHz": 1.21, "highest_NQR_line_MHz": 0.328}, "Mg2": {"Vzz_1e21_V_per_m2": 0.161, "asymmetry": 0.24, "isotope": "25Mg", "quadrupole_coupling_size_MHz": 0.773, "highest_NQR_line_MHz": 0.229}, "Mg3": {"Vzz_1e21_V_per_m2": -0.103, "asymmetry": 0.23, "isotope": "25Mg", "quadrupole_coupling_size_MHz": 0.494, "highest_NQR_line_MHz": 0.147}, "Zn": {"Vzz_1e21_V_per_m2": 0.32, "asymmetry": 0.29, "Vzz_axis": "towards a neighbouring O", "isotope": "67Zn", "quadrupole_coupling_size_MHz": 0.958, "highest_NQR_line_MHz": 0.283}, "O1": {"Vzz_1e21_V_per_m2": 1.76, "asymmetry": 0.15, "isotope": "17O", "quadrupole_coupling_size_MHz": 1.09, "highest_NQR_line_MHz": 0.326}, "O2": {"Vzz_1e21_V_per_m2": 1.88, "asymmetry": 0.06, "isotope": "17O", "quadrupole_coupling_size_MHz": 1.16, "highest_NQR_line_MHz": 0.349}}}, "ground_state": {"method": "r²SCAN", "program": "dft", "energy_above_hull_meV_per_atom": 15, "magnetic_order": "none"}, "notes_on_the_results": {"notes": ["Where the asymmetry is near 1, Vzz's sign and axis say little."]}, "run_times": {"this_property": ["r²SCAN single point with electric field gradients (12 atoms, 7×7×7 k-mesh): 12 s on 4 vCPUs (AMD EPYC)."]}}